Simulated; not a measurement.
{"material": "amorphous Ta₂Zr₂O₉ on GaN", "family": "amorphous insulators on GaN and silicon carbide", "design": {"channel": "GaN", "host": "Zr", "guest": "Ta", "share": 0.5, "nitrogen": 0}, "what": "one cell of amorphous Ta₂Zr₂O₉", "formula": "Ta16Zr16O72", "method": "Quenched from the melt with the learned potential PET-MAD, which also gave the vibrations, and relaxed with its cell in r²SCAN (our DFT code). The gap with vibrations is from one snapshot, so its difference from the gap at rest is noisy. A gap is at Γ. It passes over one filled level for every 20 anions, and up to as many empty ones that are spread over fewer than ten atoms. The optical permittivity is from r²SCAN in VASP.", "check_against_measurements": {"summary": "Barriers for holes were compared with 18 photoemission values from three groups, mostly of simple oxides on GaN. A change of insulator within one group's values was 0.63 eV off, against 1.03 eV for predicting no change, but among the metal oxides alone it was hardly better than predicting no change. Barriers for electrons failed the same check (1.6 eV off, no better than no change), and oxynitrides, the interface's own dipole and the other properties are unchecked.", "properties": {"barrier for holes": {"bar": "missed, with an error in a change of 0.63 eV, where 0.5 was allowed and predicting no change gives 1.03", "least_change_taken_as_resolved": "0.65 eV"}}, "failed": {"barrier for electrons": "an error in a change of 1.63 eV, against a bar of 0.50 and 1.60 for predicting no change"}}, "known_limit": "Against 12 measured cases on GaN and SiC, ten of this method's conduction edges were within about 0.8 eV, as often high as low. MgO's was about 3 eV too low, and that of an oxide of Al and Ti 1.5 eV too high. So a change in the barrier for electrons between insulators was no better than predicting none.", "caveats": ["By our own rule, a cell is partly crystallised if its cations' strongest Bragg peak is over half a perfect crystal's. Glassy ones have 0.15 to 0.4 of it, and some lie between.", "The hybrid's gaps of these glasses can miss those of real films by about 2 eV either way. Silica's is 9.9 eV against a measured 8.9 (Afanas'ev and Stesmans, 2000), and MgO's barriers on GaN are 2.3 eV for holes and 0.1 for electrons, against a measured 1.2 and 2.8 (Supardan and colleagues, 2019)."], "quench_ps": 13.8, "partly_crystallised": false, "density_g_cm3": 6.219, "optical_permittivity_zz": 4.044, "gap_ev": {"r2scan": 3.992, "hse06": 5.041, "dielectric_dependent_pbe0": 5.783, "dielectric_dependent_pbe0_with_vibrations": 5.753}, "cations": {"Ta": {"anions_around": 5.688, "median_bond_angstrom": 1.96}, "Zr": {"anions_around": 6.312, "median_bond_angstrom": 2.133}}, "largest_force_left_ev_angstrom": 0.055, "structure_from_learned_potential": {"lattice_angstrom": [[11.497, 0.0, 0.0], [0.0, 11.497, 0.0], [0.0, 0.0, 11.497]], "sites_fractional": [["Ta", 0.7879, 0.8279, 0.0257], ["O", 0.6045, 0.0755, 0.6752], ["O", 0.7157, 0.583, 0.7105], ["Ta", 0.5409, 0.0952, 0.8346], ["O", 0.5408, 0.0033, 0.4242], ["O", 0.6305, 0.5713, 0.9405], ["O", 0.8356, 0.773, 0.8597], ["O", 0.2183, 0.2871, 0.2861], ["O", 0.9256, 0.9241, 0.9931], ["O", 0.2536, 0.0481, 0.038], ["O", 0.1035, 0.5363, 0.6529], ["O", 0.6037, 0.5198, 0.4463], ["O", 0.0744, 0.344, 0.8439], ["O", 0.807, 0.6153, 0.3767], ["Zr", 0.6772, 0.9887, 0.2788], ["Ta", 0.4092, 0.1021, 0.4159], ["O", 0.9568, 0.8986, 0.2319], ["O", 0.659, 0.3137, 0.3345], ["Ta", 0.177, 0.7155, 0.9332], ["Zr", 0.0593, 0.7699, 0.26], ["O", 0.3592, 0.4612, 0.4191], ["Ta", 0.3807, 0.7598, 0.6893], ["Zr", 0.1856, 0.467, 0.7811], ["O", 0.4554, 0.6209, 0.1125], ["O", 0.0771, 0.4651, 0.4104], ["O", 0.9047, 0.4558, 0.9936], ["O", 0.2095, 0.5242, 0.2012], ["Zr", 0.4421, 0.6071, 0.9417], ["O", 0.2565, 0.7209, 0.5928], ["O", 0.8607, 0.2241, 0.0902], ["O", 0.8077, 0.9653, 0.6403], ["O", 0.6993, 0.0495, 0.8709], ["Zr", 0.0804, 0.7039, 0.6098], ["Ta", 0.3831, 0.7437, 0.1934], ["O", 0.4662, 0.697, 0.3294], ["O", 0.4561, 0.003, 0.9478], ["O", 0.9806, 0.0723, 0.4726], ["O", 0.997, 0.601, 0.2525], ["Zr", 0.4252, 0.0508, 0.124], ["Ta", 0.6754, 0.7085, 0.8166], ["O", 0.8252, 0.6844, 0.0877], ["Ta", 0.8021, 0.1052, 0.7474], ["Zr", 0.9492, 0.2354, 0.5118], ["Zr", 0.1736, 0.196, 0.1306], ["O", 0.3205, 0.7463, 0.011], ["O", 0.8513, 0.4421, 0.2081], ["Ta", 0.6327, 0.6723, 0.3375], ["O", 0.9046, 0.31, 0.3527], ["O", 0.5034, 0.6798, 0.7812], ["Zr", 0.9314, 0.0529, 0.1292], ["Zr", 0.7416, 0.521, 0.07], ["Ta", 0.9162, 0.4881, 0.3583], ["Zr", 0.0494, 0.521, 0.093], ["O", 0.2338, 0.7809, 0.2496], ["O", 0.6398, 0.7977, 0.9618], ["O", 0.0842, 0.349, 0.091], ["O", 0.3072, 0.0964, 0.5384], ["O", 0.753, 0.9613, 0.1194], ["O", 0.804, 0.1184, 0.2706], ["O", 0.0733, 0.7189, 0.7954], ["O", 0.669, 0.7299, 0.503], ["O", 0.0973, 0.2568, 0.5895], ["O", 0.4706, 0.4044, 0.219], ["O", 0.294, 0.6284, 0.8176], ["O", 0.0683, 0.1035, 0.2208], ["O", 0.6718, 0.3538, 0.1005], ["O", 0.0405, 0.1505, 0.0028], ["Zr", 0.2357, 0.1947, 0.6714], ["O", 0.3787, 0.105, 0.7736], ["O", 0.9446, 0.0484, 0.7899], ["O", 0.8195, 0.2091, 0.6183], ["O", 0.6563, 0.8293, 0.7195], ["O", 0.8581, 0.4593, 0.5175], ["O", 0.1435, 0.8883, 0.9104], ["O", 0.1672, 0.0915, 0.7974], ["O", 0.8948, 0.6903, 0.5931], ["O", 0.4717, 0.8466, 0.5936], ["O", 0.4627, 0.2526, 0.4328], ["O", 0.6544, 0.5712, 0.2122], ["O", 0.3308, 0.0698, 0.2796], ["O", 0.3681, 0.2239, 0.092], ["O", 0.5476, 0.2354, 0.9076], ["Ta", 0.2745, 0.0058, 0.8796], ["Zr", 0.9837, 0.8817, 0.8218], ["O", 0.4068, 0.4425, 0.9504], ["O", 0.0384, 0.7813, 0.4377], ["O", 0.2923, 0.3472, 0.7183], ["O", 0.1459, 0.5446, 0.9477], ["Ta", 0.7792, 0.2807, 0.2275], ["O", 0.5663, 0.1071, 0.2017], ["Ta", 0.5167, 0.4004, 0.3709], ["Ta", 0.961, 0.2918, 0.9505], ["Zr", 0.492, 0.335, 0.0524], ["Ta", 0.7698, 0.6006, 0.5558], ["O", 0.6682, 0.8105, 0.2652], ["O", 0.845, 0.242, 0.8493], ["O", 0.0825, 0.7105, 0.0699], ["O", 0.7589, 0.9402, 0.4332], ["Ta", 0.2222, 0.4372, 0.334], ["O", 0.0269, 0.8769, 0.6468], ["O", 0.4576, 0.8833, 0.1701], ["Zr", 0.9253, 0.9189, 0.5025], ["Zr", 0.6393, 0.9254, 0.571], ["O", 0.3269, 0.8705, 0.7903]]}, "structure_after_r2scan": {"lattice_angstrom": [[11.349, 0.226, -0.321], [0.226, 11.608, -0.204], [-0.321, -0.204, 11.178]], "sites_fractional": [["Ta", 0.8, 0.8283, 0.0639], ["O", 0.6434, 0.0799, 0.661], ["O", 0.6947, 0.6327, 0.7106], ["Ta", 0.5563, 0.0594, 0.832], ["O", 0.5468, 0.9992, 0.4178], ["O", 0.6202, 0.594, 0.9332], ["O", 0.8101, 0.7751, 0.8739], ["O", 0.2134, 0.2954, 0.3146], ["O", 0.9159, 0.9216, 0.9943], ["O", 0.2504, 0.0393, 0.0511], ["O", 0.0939, 0.5183, 0.6757], ["O", 0.6101, 0.5461, 0.4473], ["O", 0.0864, 0.3246, 0.8556], ["O", 0.8079, 0.6236, 0.3762], ["Zr", 0.6838, 0.0028, 0.2856], ["Ta", 0.4327, 0.122, 0.3896], ["O", 0.9285, 0.8722, 0.2096], ["O", 0.6729, 0.3374, 0.3381], ["Ta", 0.159, 0.7052, 0.9371], ["Zr", 0.0577, 0.7633, 0.264], ["O", 0.3707, 0.4796, 0.4347], ["Ta", 0.3765, 0.7674, 0.6598], ["Zr", 0.1917, 0.4465, 0.7969], ["O", 0.4194, 0.6296, 0.1062], ["O", 0.0832, 0.4911, 0.4394], ["O", 0.899, 0.4435, 0.986], ["O", 0.2029, 0.5187, 0.2179], ["Zr", 0.4323, 0.6024, 0.935], ["O", 0.2557, 0.6891, 0.5776], ["O", 0.8524, 0.2239, 0.0835], ["O", 0.8136, 0.9212, 0.6672], ["O", 0.72, 0.079, 0.8689], ["Zr", 0.0814, 0.6782, 0.6172], ["Ta", 0.3752, 0.7746, 0.1811], ["O", 0.4787, 0.7291, 0.3147], ["O", 0.4321, 0.9809, 0.9245], ["O", 0.01, 0.9928, 0.4397], ["O", 0.9962, 0.599, 0.2597], ["Zr", 0.4299, 0.0701, 0.0971], ["Ta", 0.6472, 0.7443, 0.8398], ["O", 0.8349, 0.6668, 0.0829], ["Ta", 0.8166, 0.1121, 0.7291], ["Zr", 0.9869, 0.1616, 0.4487], ["Zr", 0.1756, 0.19, 0.1555], ["O", 0.3043, 0.784, 0.9973], ["O", 0.8513, 0.4488, 0.2089], ["Ta", 0.6435, 0.6912, 0.3207], ["O", 0.9214, 0.3183, 0.3548], ["O", 0.4787, 0.6961, 0.782], ["Zr", 0.9222, 0.0601, 0.1257], ["Zr", 0.7404, 0.5207, 0.0586], ["Ta", 0.9208, 0.4915, 0.3734], ["Zr", 0.04, 0.5147, 0.1005], ["O", 0.2315, 0.7993, 0.2524], ["O", 0.6372, 0.8099, 0.9984], ["O", 0.078, 0.3413, 0.1031], ["O", 0.3429, 0.0984, 0.5162], ["O", 0.7459, 0.988, 0.1171], ["O", 0.8122, 0.1319, 0.2842], ["O", 0.0423, 0.7029, 0.8086], ["O", 0.6774, 0.7545, 0.495], ["O", 0.12, 0.2007, 0.554], ["O", 0.4679, 0.4105, 0.2214], ["O", 0.2745, 0.6183, 0.8292], ["O", 0.0494, 0.1176, 0.2483], ["O", 0.6672, 0.3609, 0.0958], ["O", 0.0397, 0.14, 0.014], ["Zr", 0.2689, 0.1771, 0.6618], ["O", 0.4421, 0.1383, 0.7441], ["O", 0.955, 0.044, 0.7938], ["O", 0.8656, 0.1542, 0.5759], ["O", 0.595, 0.8894, 0.7675], ["O", 0.8494, 0.4737, 0.5249], ["O", 0.12, 0.8783, 0.9047], ["O", 0.2108, 0.0918, 0.8037], ["O", 0.893, 0.6956, 0.6], ["O", 0.4688, 0.8427, 0.5642], ["O", 0.4837, 0.2712, 0.4377], ["O", 0.6458, 0.5826, 0.1967], ["O", 0.3243, 0.0962, 0.261], ["O", 0.3445, 0.2395, 0.0915], ["O", 0.5342, 0.1648, 0.9824], ["Ta", 0.2556, 0.9685, 0.8935], ["Zr", 0.9469, 0.8722, 0.8076], ["O", 0.4178, 0.434, 0.9342], ["O", 0.0344, 0.7504, 0.4413], ["O", 0.2906, 0.3387, 0.7028], ["O", 0.1435, 0.5343, 0.9628], ["Ta", 0.7855, 0.293, 0.2287], ["O", 0.551, 0.1233, 0.2352], ["Ta", 0.5233, 0.4165, 0.3773], ["Ta", 0.9659, 0.2832, 0.9488], ["Zr", 0.4856, 0.3266, 0.0553], ["Ta", 0.7578, 0.6128, 0.5597], ["O", 0.6968, 0.818, 0.2415], ["O", 0.8525, 0.2531, 0.8209], ["O", 0.0779, 0.704, 0.0809], ["O", 0.7625, 0.953, 0.4429], ["Ta", 0.2237, 0.4469, 0.3585], ["O", 0.0439, 0.8559, 0.6551], ["O", 0.4571, 0.9066, 0.1624], ["Zr", 0.9224, 0.8808, 0.5142], ["Zr", 0.6345, 0.9263, 0.571], ["O", 0.299, 0.8784, 0.7458]]}, "run_times": ["r²SCAN and HSE06 on the channel's crystal in our DFT code (4 atoms): 11 s on 16 vCPUs (Intel Xeon).", "melt, quench and vibrations of the glass with PET-MAD, 6 runs (104 atoms): 978 to 2,252 s each on 4 vCPUs (AMD EPYC, Intel Xeon).", "r²SCAN relaxation of the glass in our DFT code, 6 runs (104 atoms): 138 to 628 s each on 16 vCPUs (AMD EPYC, Intel Xeon).", "levels of the glass in our DFT code, once with HSE06 and twice with dielectric-dependent PBE0, 6 runs (104 atoms): 210 to 450 s each on 16 vCPUs (AMD EPYC).", "melt and quench of the insulator on the channel with PET-MAD, 10 runs (281 atoms): 1,207 to 1,515 s each on 16 vCPUs (AMD EPYC).", "r²SCAN relaxation of the stack in our DFT code, 10 runs (371 atoms): 382 to 901 s each on 16 vCPUs (AMD EPYC, Intel Xeon)."]}